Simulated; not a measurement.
{"formula": "ZrTiCoPd", "space_group": "P4mm", "property": "electric field gradients and quadrupole couplings", "method": {"name": "r²SCAN", "program": "our DFT code", "known_error": "In our tests on 74 crystals, none a known magnet or with a U, 83 quadrupole couplings lay typically 10% from the measured ones, but small ones can be far off, and in four salts with nearly degenerate d orbitals Fe's Mössbauer splittings were mostly 1.6 to 3 times too large."}, "notes": ["The gradients are for atoms at rest. Vzz is the tensor's principal value of largest size. A coupling is the size of eQVzz/h, for the isotope's tabulated quadrupole moment Q (Stone, IAEA, INDC(NDS)-0833, 2021).", "The gradient at Pd is what is left of large parts that cancel. In our repeats of gradients over 0.3 × 10²¹ V/m² that passed our other checks, our DFT code's and VASP's sizes differed by over a quarter at 3 of 36 sites of Pd and 12 of 55 of Pt.", "The gradients are those of the magnetic state, whose order, uneven filling of the orbitals or slight distortion can give a site a gradient or an asymmetry that the structure's symmetry forbids. Where it makes a site's atoms differ, the largest is given. An NQR line leaves out the hyperfine field of that order, which would split it.", "The remaining notes are on the crystal's structure and ground state.", "r²SCAN puts the magnetic metals Cr, Fe and Co too low in energy beside many of their compounds, so one that has been made can seem unstable, most of all where that element is among its competing phases.", "r²SCAN can give a metal moments that are too large, or that the real one lacks, and can choose the wrong order."], "caution": "Some of these results are doubtful; see the notes after them.", "values": {"sites": {"Zr": {"Vzz_1e21_V_per_m2": -6.41, "asymmetry": 0.0, "isotope": "91Zr", "quadrupole_coupling_size_MHz": 27.3, "highest_NQR_line_MHz": 8.18}, "Ti": {"Vzz_1e21_V_per_m2": 1.66, "asymmetry": 0.0, "isotope": "49Ti", "quadrupole_coupling_size_MHz": 9.91, "highest_NQR_line_MHz": 2.12}, "Co": {"Vzz_1e21_V_per_m2": -2.85, "asymmetry": 0.0, "Vzz_axis": "along c", "isotope": "59Co", "quadrupole_coupling_size_MHz": 28.9, "highest_NQR_line_MHz": 6.2}, "Pd": {"Vzz_1e21_V_per_m2": -8.14, "asymmetry": 0.0, "isotope": "105Pd", "quadrupole_coupling_size_MHz": 130, "highest_NQR_line_MHz": 39.0}}}, "structure": {"cell": {"a": 3.007, "c": 6.99}, "sites": [["Zr", "1a", 0, 0, 0], ["Ti", "1a", 0, 0, 0.4611], ["Co", "1b", 0.5, 0.5, 0.2652], ["Pd", "1b", 0.5, 0.5, 0.693]], "relaxed_in": "r²SCAN", "starting_structure": "a calculated one from the Alexandria database"}, "ground_state": {"method": "r²SCAN", "program": "our DFT code", "energy_above_hull_meV_per_atom": 87, "magnetic_order": "ferromagnetic"}, "notes_on_the_results": {"notes": ["By Löwdin's projections, Co's d orbitals hold 7.78 electrons, and dxy + dx²−y² − (dxz + dyz)/2 − dz² is −0.05, with z along the axis of Vzz. These counts move charge from anions to cations, so they compare only between sites with like neighbours, and to about 0.03 electron. A positive imbalance makes Vzz more positive, but uneven p orbitals, which aren't counted, often outweigh it.", "At Zr, Ti and Pd, a coarser mesh of k-points may change the gradient by up to a quarter, or by 0.04 × 10²¹ V/m² where it is small."]}, "run_times": {"this_property": ["Our DFT code, r²SCAN single point with electric field gradients, 2 runs (4 atoms, spin-polarised): 73 s (6,272 k-points) and 2.4 min (15,884 k-points) on 16 vCPUs (AMD EPYC).", "Our DFT code, r²SCAN single point (4 atoms, 3,468 k-points, spin-polarised): 2.7 min on 4 vCPUs (AMD EPYC).", "Together these used 68 vCPU-minutes."]}}